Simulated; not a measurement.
{"material": "amorphous La₀.₈Hf₀.₂O₁.₃₇N₀.₁₅ on 4H-SiC", "family": "amorphous insulators on GaN and silicon carbide", "design": {"channel": "4H-SiC", "host": "La", "guest": "Hf", "share": 0.2, "nitrogen": 0.1}, "what": "one periodic stack of partly crystallised La₀.₈Hf₀.₂O₁.₃₇N₀.₁₅ and 4H-SiC(0001), with two interfaces", "formula": "Hf7La28C120H24N6O59Si120", "method": "Quenched from the melt with the learned potential PET-MAD, and partly relaxed in r²SCAN with the channel's inner planes held. The barriers use this stack's line-up, HSE06 edges for the channel, and dielectric-dependent PBE0 edges for the vibrating glass. The channel is two mirrored halves, whose backs are capped with hydrogen and face each other across a gap.", "check_against_measurements": {"summary": "Barriers for holes were compared with 18 photoemission values from three groups, mostly of simple oxides on GaN. A change of insulator within one group's values was 0.63 eV off, against 1.03 eV for predicting no change, but among the metal oxides alone it was hardly better than predicting no change. Barriers for electrons failed the same check (1.6 eV off, no better than no change), and oxynitrides, the interface's own dipole and the other properties are unchecked.", "properties": {"barrier for holes": {"bar": "missed, with an error in a change of 0.63 eV, where 0.5 was allowed and predicting no change gives 1.03", "least_change_taken_as_resolved": "0.65 eV"}}, "failed": {"barrier for electrons": "an error in a change of 1.63 eV, against a bar of 0.50 and 1.60 for predicting no change"}}, "known_limit": "Against 12 measured cases on GaN and SiC, ten of this method's conduction edges were within about 0.8 eV, as often high as low. MgO's was about 3 eV too low, and that of an oxide of Al and Ti 1.5 eV too high. So a change in the barrier for electrons between insulators was no better than predicting none.", "caveats": ["By our own rule, a cell is partly crystallised if its cations' strongest Bragg peak is over half a perfect crystal's. Glassy ones have 0.15 to 0.4 of it, and some lie between.", "The hybrid's gaps of these glasses can miss those of real films by about 2 eV either way. Silica's is 9.9 eV against a measured 8.9 (Afanas'ev and Stesmans, 2000), and MgO's barriers on GaN are 2.3 eV for holes and 0.1 for electrons, against a measured 1.2 and 2.8 (Supardan and colleagues, 2019)."], "caution": "Some of these results are doubtful; see the notes after them.", "quench_ps": 13.8, "partly_crystallised": true, "strongest_bragg_peak_of_the_cations": 0.615, "barriers_ev": {"electrons": -0.173, "holes": 1.115}, "r2scan_gap_at_one_k_point_ev": 1.343, "largest_force_left_ev_angstrom": 0.209, "structure_from_learned_potential": {"lattice_angstrom": [[9.228, 5.328, 0.0], [-9.228, 5.328, 0.0], [0.0, 0.0, 46.166]], "sites_fractional": [["Si", 0.9982, 0.4962, 0.596], ["Si", 0.1724, 0.8332, 0.5936], ["Si", 0.0068, 0.9967, 0.5913], ["Si", 0.1718, 0.3287, 0.5948], ["Si", 0.3365, 0.6667, 0.5962], ["Si", 0.3325, 0.1606, 0.5923], ["Si", 0.5056, 0.5042, 0.5947], ["Si", 0.675, 0.8329, 0.5969], ["Si", 0.508, 0.005, 0.5953], ["Si", 0.662, 0.3338, 0.5924], ["Si", 0.8354, 0.6646, 0.592], ["Si", 0.8401, 0.1637, 0.5944], ["C", 0.1682, 0.6632, 0.5815], ["C", 0.3386, 0.9971, 0.5799], ["C", 0.1694, 0.1658, 0.5788], ["C", 0.3364, 0.5006, 0.5817], ["C", 0.5052, 0.834, 0.5826], ["C", 0.4971, 0.334, 0.5795], ["C", 0.6699, 0.6675, 0.5802], ["C", 0.8368, 0.9975, 0.5804], ["C", 0.6729, 0.169, 0.5807], ["C", 0.8342, 0.4975, 0.5799], ["C", 0.0041, 0.829, 0.579], ["C", 0.0048, 0.3328, 0.5816], ["Si", 0.167, 0.6658, 0.5399], ["Si", 0.3344, 0.9991, 0.5391], ["Si", 0.1671, 0.1672, 0.5386], ["Si", 0.3338, 0.5002, 0.5399], ["Si", 0.5009, 0.8334, 0.5404], ["Si", 0.4992, 0.3339, 0.5389], ["Si", 0.6667, 0.667, 0.5393], ["Si", 0.8331, 0.9993, 0.5394], ["Si", 0.6677, 0.1668, 0.5395], ["Si", 0.8338, 0.4994, 0.5391], ["Si", 0.0008, 0.8323, 0.5385], ["Si", 0.0008, 0.3334, 0.5398], ["C", 0.1667, 0.5, 0.5255], ["C", 0.3333, 0.8333, 0.5255], ["C", 0.1667, 1.0, 0.5255], ["C", 0.3333, 0.3333, 0.5255], ["C", 0.5, 0.6667, 0.5255], ["C", 0.5, 0.1667, 0.5255], ["C", 0.6667, 0.5, 0.5255], ["C", 0.8333, 0.8333, 0.5255], ["C", 0.6667, 1.0, 0.5255], ["C", 0.8333, 0.3333, 0.5255], ["C", 0.0, 0.6667, 0.5255], ["C", 0.0, 0.1667, 0.5255], ["Si", 0.1667, 0.5, 0.4845], ["Si", 0.3333, 0.8333, 0.4845], ["Si", 0.1667, 1.0, 0.4845], ["Si", 0.3333, 0.3333, 0.4845], ["Si", 0.5, 0.6667, 0.4845], ["Si", 0.5, 0.1667, 0.4845], ["Si", 0.6667, 0.5, 0.4845], ["Si", 0.8333, 0.8333, 0.4845], ["Si", 0.6667, 1.0, 0.4845], ["Si", 0.8333, 0.3333, 0.4845], ["Si", 0.0, 0.6667, 0.4845], ["Si", 0.0, 0.1667, 0.4845], ["C", 0.1667, 0.6667, 0.4709], ["C", 0.3333, 0.0, 0.4709], ["C", 0.1667, 0.1667, 0.4709], ["C", 0.3333, 0.5, 0.4709], ["C", 0.5, 0.8333, 0.4709], ["C", 0.5, 0.3333, 0.4709], ["C", 0.6667, 0.6667, 0.4709], ["C", 0.8333, 0.0, 0.4709], ["C", 0.6667, 0.1667, 0.4709], ["C", 0.8333, 0.5, 0.4709], ["C", 0.0, 0.8333, 0.4709], ["C", 0.0, 0.3333, 0.4709], ["Si", 0.1667, 0.6667, 0.43], ["Si", 0.3333, 0.0, 0.43], ["Si", 0.1667, 0.1667, 0.43], ["Si", 0.3333, 0.5, 0.43], ["Si", 0.5, 0.8333, 0.43], ["Si", 0.5, 0.3333, 0.43], ["Si", 0.6667, 0.6667, 0.43], ["Si", 0.8333, 0.0, 0.43], ["Si", 0.6667, 0.1667, 0.43], ["Si", 0.8333, 0.5, 0.43], ["Si", 0.0, 0.8333, 0.43], ["Si", 0.0, 0.3333, 0.43], ["C", 1.0, 0.5, 0.4165], ["C", 0.1667, 0.8333, 0.4165], ["C", 0.0, 0.0, 0.4165], ["C", 0.1667, 0.3333, 0.4165], ["C", 0.3333, 0.6667, 0.4165], ["C", 0.3333, 0.1667, 0.4165], ["C", 0.5, 0.5, 0.4165], ["C", 0.6667, 0.8333, 0.4165], ["C", 0.5, 1.0, 0.4165], ["C", 0.6667, 0.3333, 0.4165], ["C", 0.8333, 0.6667, 0.4165], ["C", 0.8333, 0.1667, 0.4165], ["Si", 1.0, 0.5, 0.3754], ["Si", 0.1667, 0.8333, 0.3754], ["Si", 0.0, 0.0, 0.3754], ["Si", 0.1667, 0.3333, 0.3754], ["Si", 0.3333, 0.6667, 0.3754], ["Si", 0.3333, 0.1667, 0.3754], ["Si", 0.5, 0.5, 0.3754], ["Si", 0.6667, 0.8333, 0.3754], ["Si", 0.5, 1.0, 0.3754], ["Si", 0.6667, 0.3333, 0.3754], ["Si", 0.8333, 0.6667, 0.3754], ["Si", 0.8333, 0.1667, 0.3754], ["C", 0.1667, 0.6667, 0.3618], ["C", 0.3333, 0.0, 0.3618], ["C", 0.1667, 0.1667, 0.3618], ["C", 0.3333, 0.5, 0.3618], ["C", 0.5, 0.8333, 0.3618], ["C", 0.5, 0.3333, 0.3618], ["C", 0.6667, 0.6667, 0.3618], ["C", 0.8333, 0.0, 0.3618], ["C", 0.6667, 0.1667, 0.3618], ["C", 0.8333, 0.5, 0.3618], ["C", 0.0, 0.8333, 0.3618], ["C", 0.0, 0.3333, 0.3618], ["H", 0.1667, 0.6667, 0.3386], ["H", 0.3333, 0.0, 0.3386], ["H", 0.1667, 0.1667, 0.3386], ["H", 0.3333, 0.5, 0.3386], ["H", 0.5, 0.8333, 0.3386], ["H", 0.5, 0.3333, 0.3386], ["H", 0.6667, 0.6667, 0.3386], ["H", 0.8333, 0.0, 0.3386], ["H", 0.6667, 0.1667, 0.3386], ["H", 0.8333, 0.5, 0.3386], ["H", 0.0, 0.8333, 0.3386], ["H", 0.0, 0.3333, 0.3386], ["Si", 0.9996, 0.5036, 0.9986], ["Si", 0.1685, 0.8334, 0.9999], ["Si", 0.0007, 0.9997, 0.0044], ["Si", 0.1606, 0.3286, 0.001], ["Si", 0.3342, 0.6665, 0.9978], ["Si", 0.327, 0.1645, 0.0002], ["Si", 0.4977, 0.4997, 0.9987], ["Si", 0.6674, 0.8329, 0.9989], ["Si", 0.4978, 0.0039, 0.9992], ["Si", 0.6664, 0.3353, 0.9976], ["Si", 0.8359, 0.6676, 0.9995], ["Si", 0.8311, 0.1671, 0.9991], ["C", 0.1681, 0.6664, 0.013], ["C", 0.3317, 0.0005, 0.0139], ["C", 0.1653, 0.167, 0.0155], ["C", 0.3307, 0.4988, 0.0129], ["C", 0.5002, 0.8347, 0.0122], ["C", 0.4985, 0.3327, 0.0125], ["C", 0.667, 0.6665, 0.0129], ["C", 0.8314, 0.0005, 0.0137], ["C", 0.666, 0.1688, 0.0128], ["C", 0.8322, 0.4999, 0.0131], ["C", 0.0011, 0.8321, 0.0143], ["C", 0.9964, 0.3345, 0.0132], ["Si", 0.1672, 0.6663, 0.054], ["Si", 0.3333, 0.0, 0.0545], ["Si", 0.1666, 0.1668, 0.0556], ["Si", 0.333, 0.5002, 0.054], ["Si", 0.4998, 0.8334, 0.0537], ["Si", 0.5002, 0.3334, 0.0538], ["Si", 0.6665, 0.6664, 0.054], ["Si", 0.833, 0.0001, 0.0547], ["Si", 0.6666, 0.1674, 0.0539], ["Si", 0.8328, 0.4995, 0.054], ["Si", 0.0003, 0.833, 0.055], ["Si", 0.999, 0.3339, 0.0542], ["C", 0.1667, 0.5, 0.0681], ["C", 0.3333, 0.8333, 0.0681], ["C", 0.1667, 1.0, 0.0681], ["C", 0.3333, 0.3333, 0.0681], ["C", 0.5, 0.6667, 0.0681], ["C", 0.5, 0.1667, 0.0681], ["C", 0.6667, 0.5, 0.0681], ["C", 0.8333, 0.8333, 0.0681], ["C", 0.6667, 1.0, 0.0681], ["C", 0.8333, 0.3333, 0.0681], ["C", 0.0, 0.6667, 0.0681], ["C", 0.0, 0.1667, 0.0681], ["Si", 0.1667, 0.5, 0.1091], ["Si", 0.3333, 0.8333, 0.1091], ["Si", 0.1667, 1.0, 0.1091], ["Si", 0.3333, 0.3333, 0.1091], ["Si", 0.5, 0.6667, 0.1091], ["Si", 0.5, 0.1667, 0.1091], ["Si", 0.6667, 0.5, 0.1091], ["Si", 0.8333, 0.8333, 0.1091], ["Si", 0.6667, 1.0, 0.1091], ["Si", 0.8333, 0.3333, 0.1091], ["Si", 0.0, 0.6667, 0.1091], ["Si", 0.0, 0.1667, 0.1091], ["C", 0.1667, 0.6667, 0.1227], ["C", 0.3333, 0.0, 0.1227], ["C", 0.1667, 0.1667, 0.1227], ["C", 0.3333, 0.5, 0.1227], ["C", 0.5, 0.8333, 0.1227], ["C", 0.5, 0.3333, 0.1227], ["C", 0.6667, 0.6667, 0.1227], ["C", 0.8333, 0.0, 0.1227], ["C", 0.6667, 0.1667, 0.1227], ["C", 0.8333, 0.5, 0.1227], ["C", 0.0, 0.8333, 0.1227], ["C", 0.0, 0.3333, 0.1227], ["Si", 0.1667, 0.6667, 0.1636], ["Si", 0.3333, 0.0, 0.1636], ["Si", 0.1667, 0.1667, 0.1636], ["Si", 0.3333, 0.5, 0.1636], ["Si", 0.5, 0.8333, 0.1636], ["Si", 0.5, 0.3333, 0.1636], ["Si", 0.6667, 0.6667, 0.1636], ["Si", 0.8333, 0.0, 0.1636], ["Si", 0.6667, 0.1667, 0.1636], ["Si", 0.8333, 0.5, 0.1636], ["Si", 0.0, 0.8333, 0.1636], ["Si", 0.0, 0.3333, 0.1636], ["C", 1.0, 0.5, 0.1771], ["C", 0.1667, 0.8333, 0.1771], ["C", 0.0, 0.0, 0.1771], ["C", 0.1667, 0.3333, 0.1771], ["C", 0.3333, 0.6667, 0.1771], ["C", 0.3333, 0.1667, 0.1771], ["C", 0.5, 0.5, 0.1771], ["C", 0.6667, 0.8333, 0.1771], ["C", 0.5, 1.0, 0.1771], ["C", 0.6667, 0.3333, 0.1771], ["C", 0.8333, 0.6667, 0.1771], ["C", 0.8333, 0.1667, 0.1771], ["Si", 1.0, 0.5, 0.2182], ["Si", 0.1667, 0.8333, 0.2182], ["Si", 0.0, 0.0, 0.2182], ["Si", 0.1667, 0.3333, 0.2182], ["Si", 0.3333, 0.6667, 0.2182], ["Si", 0.3333, 0.1667, 0.2182], ["Si", 0.5, 0.5, 0.2182], ["Si", 0.6667, 0.8333, 0.2182], ["Si", 0.5, 1.0, 0.2182], ["Si", 0.6667, 0.3333, 0.2182], ["Si", 0.8333, 0.6667, 0.2182], ["Si", 0.8333, 0.1667, 0.2182], ["C", 0.1667, 0.6667, 0.2318], ["C", 0.3333, 0.0, 0.2318], ["C", 0.1667, 0.1667, 0.2318], ["C", 0.3333, 0.5, 0.2318], ["C", 0.5, 0.8333, 0.2318], ["C", 0.5, 0.3333, 0.2318], ["C", 0.6667, 0.6667, 0.2318], ["C", 0.8333, 0.0, 0.2318], ["C", 0.6667, 0.1667, 0.2318], ["C", 0.8333, 0.5, 0.2318], ["C", 0.0, 0.8333, 0.2318], ["C", 0.0, 0.3333, 0.2318], ["H", 0.1667, 0.6667, 0.255], ["H", 0.3333, 0.0, 0.255], ["H", 0.1667, 0.1667, 0.255], ["H", 0.3333, 0.5, 0.255], ["H", 0.5, 0.8333, 0.255], ["H", 0.5, 0.3333, 0.255], ["H", 0.6667, 0.6667, 0.255], ["H", 0.8333, 0.0, 0.255], ["H", 0.6667, 0.1667, 0.255], ["H", 0.8333, 0.5, 0.255], ["H", 0.0, 0.8333, 0.255], ["H", 0.0, 0.3333, 0.255], ["La", 0.9271, 0.017, 0.9395], ["O", 0.8329, 0.5353, 0.8122], ["O", 0.9145, 0.7744, 0.6802], ["La", 0.5289, 0.9123, 0.7849], ["O", 0.646, 0.1349, 0.6979], ["La", 0.5073, 0.0538, 0.8592], ["La", 0.391, 0.1651, 0.7909], ["O", 0.8506, 0.548, 0.9055], ["O", 0.6681, 0.3374, 0.9619], ["O", 0.5681, 0.2558, 0.8302], ["O", 0.6144, 0.1218, 0.9067], ["O", 0.6528, 0.4643, 0.6817], ["O", 0.6381, 0.3355, 0.6273], ["La", 0.6298, 0.3492, 0.7289], ["O", 0.4637, 0.4234, 0.9086], ["N", 0.6084, 0.176, 0.7669], ["La", 0.7819, 0.2939, 0.8054], ["N", 0.6456, 0.7578, 0.6957], ["La", 0.6882, 0.6226, 0.9283], ["O", 0.17, 0.8282, 0.6298], ["La", 0.8601, 0.3325, 0.9263], ["O", 0.3507, 0.1401, 0.879], ["O", 0.1829, 0.0893, 0.6945], ["O", 0.5199, 0.5186, 0.631], ["O", 0.9982, 0.5132, 0.9631], ["Hf", 0.192, 0.2479, 0.7204], ["O", 0.4743, 0.6622, 0.7819], ["O", 0.7193, 0.8542, 0.908], ["O", 0.1271, 0.5936, 0.7825], ["O", 0.3244, 0.7463, 0.7279], ["La", 0.5237, 0.8565, 0.6614], ["La", 0.2405, 0.4501, 0.7983], ["O", 0.1109, 0.6587, 0.6877], ["O", 0.2334, 0.8303, 0.905], ["O", 0.8731, 0.3721, 0.8579], ["O", 0.0249, 0.9895, 0.6257], ["O", 0.8313, 0.1588, 0.9637], ["O", 0.0712, 0.7677, 0.7418], ["La", 0.4577, 0.197, 0.9302], ["Hf", 0.9593, 0.0375, 0.7884], ["O", 0.8532, 0.6772, 0.9645], ["La", 0.8461, 0.794, 0.731], ["O", 0.6813, 0.6001, 0.8553], ["La", 0.266, 0.4496, 0.9316], ["La", 0.4315, 0.3745, 0.8594], ["O", 0.3032, 0.1561, 0.9656], ["O", 0.3255, 0.4213, 0.6928], ["O", 0.989, 0.2302, 0.8039], ["La", 0.8235, 0.1676, 0.732], ["O", 0.1807, 0.3203, 0.6306], ["La", 0.2241, 0.6538, 0.8691], ["Hf", 0.1071, 0.5785, 0.7403], ["N", 0.6876, 0.8277, 0.6346], ["La", 0.4129, 0.3059, 0.6588], ["O", 0.6687, 0.0184, 0.8275], ["La", 0.9441, 0.0343, 0.6623], ["Hf", 0.8502, 0.5496, 0.8588], ["La", 0.4553, 0.6064, 0.7296], ["La", 0.7555, 0.2748, 0.6567], ["Hf", 0.0094, 0.6828, 0.6521], ["O", 0.4951, 0.5041, 0.9636], ["O", 0.6662, 0.575, 0.7473], ["O", 0.3487, 0.9322, 0.8129], ["O", 0.1115, 0.5427, 0.9116], ["O", 0.6818, 0.8402, 0.9636], ["O", 0.9906, 0.8484, 0.9171], ["O", 0.8357, 0.6612, 0.6281], ["O", 0.342, 0.6654, 0.9622], ["N", 0.0456, 0.7193, 0.8519], ["La", 0.5168, 0.8775, 0.9294], ["O", 0.0325, 0.1001, 0.7479], ["O", 0.8498, 0.1579, 0.6304], ["La", 0.1127, 0.9427, 0.8746], ["O", 0.0114, 0.2202, 0.9101], ["O", 0.5271, 0.0234, 0.6309], ["O", 0.0125, 0.2408, 0.6945], ["O", 0.3742, 0.2768, 0.7412], ["La", 0.6946, 0.8395, 0.8595], ["La", 0.653, 0.5918, 0.798], ["N", 0.2382, 0.4355, 0.8515], ["O", 0.188, 0.4358, 0.7419], ["O", 0.4191, 0.3891, 0.8065], ["O", 0.3232, 0.1423, 0.6268], ["O", 0.9385, 0.9966, 0.8532], ["O", 0.1373, 0.0351, 0.8016], ["O", 0.7599, 0.9754, 0.7643], ["O", 0.8956, 0.4206, 0.7357], ["Hf", 0.6952, 0.6627, 0.6611], ["O", 0.3374, 0.667, 0.6325], ["La", 0.073, 0.7737, 0.8006], ["La", 0.1658, 0.4704, 0.6637], ["La", 0.0012, 0.2412, 0.8597], ["O", 0.4728, 0.8161, 0.8764], ["O", 0.4911, 0.0152, 0.9642], ["O", 0.1643, 0.8262, 0.965], ["Hf", 0.0614, 0.7059, 0.931], ["La", 0.2281, 0.8938, 0.7076], ["N", 0.9856, 0.4959, 0.634], ["O", 0.1418, 0.3026, 0.9663], ["O", 0.871, 0.8136, 0.786]]}, "structure_after_r2scan": {"lattice_angstrom": [[9.228, 5.328, 0.0], [-9.228, 5.328, 0.0], [0.0, 0.0, 46.166]], "sites_fractional": [["Si", 0.995, 0.4975, 0.5957], ["Si", 0.1697, 0.8334, 0.5935], ["Si", 0.0048, 0.998, 0.5917], ["Si", 0.1705, 0.3299, 0.5944], ["Si", 0.3319, 0.6646, 0.5952], ["Si", 0.3313, 0.1614, 0.5925], ["Si", 0.5035, 0.5048, 0.5941], ["Si", 0.6723, 0.8332, 0.5964], ["Si", 0.506, 0.0062, 0.5951], ["Si", 0.6603, 0.3355, 0.5924], ["Si", 0.8328, 0.6653, 0.5919], ["Si", 0.8387, 0.1652, 0.5942], ["C", 0.1655, 0.6639, 0.5812], ["C", 0.3366, 0.9978, 0.58], ["C", 0.1679, 0.1659, 0.5789], ["C", 0.3347, 0.5006, 0.581], ["C", 0.5021, 0.834, 0.5826], ["C", 0.4953, 0.334, 0.5794], ["C", 0.6683, 0.6681, 0.5799], ["C", 0.8353, 0.9985, 0.5804], ["C", 0.6714, 0.1702, 0.5808], ["C", 0.8319, 0.4985, 0.5797], ["C", 0.0021, 0.8303, 0.5792], ["C", 0.0033, 0.3341, 0.5815], ["Si", 0.1662, 0.6657, 0.5397], ["Si", 0.334, 0.9991, 0.5392], ["Si", 0.167, 0.1671, 0.5387], ["Si", 0.3335, 0.5, 0.5396], ["Si", 0.5004, 0.8334, 0.5403], ["Si", 0.4987, 0.3338, 0.5389], ["Si", 0.6666, 0.6671, 0.5391], ["Si", 0.833, 0.9994, 0.5394], ["Si", 0.6677, 0.1672, 0.5395], ["Si", 0.8334, 0.4996, 0.539], ["Si", 0.0005, 0.8325, 0.5387], ["Si", 0.0007, 0.3338, 0.5398], ["C", 0.1667, 0.5, 0.5255], ["C", 0.3333, 0.8333, 0.5255], ["C", 0.1667, 1.0, 0.5255], ["C", 0.3333, 0.3333, 0.5255], ["C", 0.5, 0.6667, 0.5255], ["C", 0.5, 0.1667, 0.5255], ["C", 0.6667, 0.5, 0.5255], ["C", 0.8333, 0.8333, 0.5255], ["C", 0.6667, 1.0, 0.5255], ["C", 0.8333, 0.3333, 0.5255], ["C", 0.0, 0.6667, 0.5255], ["C", 0.0, 0.1667, 0.5255], ["Si", 0.1667, 0.5, 0.4845], ["Si", 0.3333, 0.8333, 0.4845], ["Si", 0.1667, 1.0, 0.4845], ["Si", 0.3333, 0.3333, 0.4845], ["Si", 0.5, 0.6667, 0.4845], ["Si", 0.5, 0.1667, 0.4845], ["Si", 0.6667, 0.5, 0.4845], ["Si", 0.8333, 0.8333, 0.4845], ["Si", 0.6667, 1.0, 0.4845], ["Si", 0.8333, 0.3333, 0.4845], ["Si", 0.0, 0.6667, 0.4845], ["Si", 0.0, 0.1667, 0.4845], ["C", 0.1667, 0.6667, 0.4709], ["C", 0.3333, 0.0, 0.4709], ["C", 0.1667, 0.1667, 0.4709], ["C", 0.3333, 0.5, 0.4709], ["C", 0.5, 0.8333, 0.4709], ["C", 0.5, 0.3333, 0.4709], ["C", 0.6667, 0.6667, 0.4709], ["C", 0.8333, 0.0, 0.4709], ["C", 0.6667, 0.1667, 0.4709], ["C", 0.8333, 0.5, 0.4709], ["C", 0.0, 0.8333, 0.4709], ["C", 0.0, 0.3333, 0.4709], ["Si", 0.1667, 0.6667, 0.43], ["Si", 0.3333, 0.0, 0.43], ["Si", 0.1667, 0.1667, 0.43], ["Si", 0.3333, 0.5, 0.43], ["Si", 0.5, 0.8333, 0.43], ["Si", 0.5, 0.3333, 0.43], ["Si", 0.6667, 0.6667, 0.43], ["Si", 0.8333, 0.0, 0.43], ["Si", 0.6667, 0.1667, 0.43], ["Si", 0.8333, 0.5, 0.43], ["Si", 0.0, 0.8333, 0.43], ["Si", 0.0, 0.3333, 0.43], ["C", 1.0, 0.5, 0.4165], ["C", 0.1667, 0.8333, 0.4165], ["C", 0.0, 0.0, 0.4165], ["C", 0.1667, 0.3333, 0.4165], ["C", 0.3333, 0.6667, 0.4165], ["C", 0.3333, 0.1667, 0.4165], ["C", 0.5, 0.5, 0.4165], ["C", 0.6667, 0.8333, 0.4165], ["C", 0.5, 1.0, 0.4165], ["C", 0.6667, 0.3333, 0.4165], ["C", 0.8333, 0.6667, 0.4165], ["C", 0.8333, 0.1667, 0.4165], ["Si", 1.0, 0.5, 0.3754], ["Si", 0.1667, 0.8333, 0.3754], ["Si", 0.0, 0.0, 0.3754], ["Si", 0.1667, 0.3333, 0.3754], ["Si", 0.3333, 0.6667, 0.3754], ["Si", 0.3333, 0.1667, 0.3754], ["Si", 0.5, 0.5, 0.3754], ["Si", 0.6667, 0.8333, 0.3754], ["Si", 0.5, 1.0, 0.3754], ["Si", 0.6667, 0.3333, 0.3754], ["Si", 0.8333, 0.6667, 0.3754], ["Si", 0.8333, 0.1667, 0.3754], ["C", 0.1667, 0.6667, 0.3618], ["C", 0.3333, 0.0, 0.3618], ["C", 0.1667, 0.1667, 0.3618], ["C", 0.3333, 0.5, 0.3618], ["C", 0.5, 0.8333, 0.3618], ["C", 0.5, 0.3333, 0.3618], ["C", 0.6667, 0.6667, 0.3618], ["C", 0.8333, 0.0, 0.3618], ["C", 0.6667, 0.1667, 0.3618], ["C", 0.8333, 0.5, 0.3618], ["C", 0.0, 0.8333, 0.3618], ["C", 0.0, 0.3333, 0.3618], ["H", 0.1667, 0.6667, 0.3386], ["H", 0.3333, 0.0, 0.3386], ["H", 0.1667, 0.1667, 0.3386], ["H", 0.3333, 0.5, 0.3386], ["H", 0.5, 0.8333, 0.3386], ["H", 0.5, 0.3333, 0.3386], ["H", 0.6667, 0.6667, 0.3386], ["H", 0.8333, 0.0, 0.3386], ["H", 0.6667, 0.1667, 0.3386], ["H", 0.8333, 0.5, 0.3386], ["H", 0.0, 0.8333, 0.3386], ["H", 0.0, 0.3333, 0.3386], ["Si", 0.9991, 0.5019, 0.9984], ["Si", 0.1685, 0.8326, 0.9996], ["Si", 0.0003, 0.999, 0.0095], ["Si", 0.16, 0.3283, 0.9999], ["Si", 0.3349, 0.6689, 0.9977], ["Si", 0.3269, 0.1612, 0.0005], ["Si", 0.4979, 0.4963, 0.9982], ["Si", 0.665, 0.8319, 0.9984], ["Si", 0.4972, 0.0052, 0.0002], ["Si", 0.665, 0.3345, 0.9985], ["Si", 0.8333, 0.6653, 0.9984], ["Si", 0.8286, 0.1714, 0.9992], ["C", 0.1674, 0.6661, 0.0127], ["C", 0.3294, 0.9981, 0.0144], ["C", 0.1654, 0.1672, 0.0153], ["C", 0.3309, 0.4986, 0.0118], ["C", 0.5007, 0.8356, 0.0123], ["C", 0.4968, 0.3305, 0.0129], ["C", 0.6659, 0.6661, 0.0122], ["C", 0.8319, 0.0015, 0.0125], ["C", 0.6652, 0.1692, 0.0137], ["C", 0.8324, 0.5004, 0.0128], ["C", 0.9995, 0.8308, 0.0137], ["C", 0.997, 0.3341, 0.0132], ["Si", 0.1674, 0.6663, 0.0538], ["Si", 0.3331, 0.9994, 0.0547], ["Si", 0.1674, 0.1676, 0.056], ["Si", 0.3328, 0.5002, 0.0535], ["Si", 0.4995, 0.8329, 0.0537], ["Si", 0.5, 0.3327, 0.0539], ["Si", 0.6657, 0.6656, 0.0536], ["Si", 0.8324, 0.0004, 0.0552], ["Si", 0.6667, 0.1681, 0.0543], ["Si", 0.8326, 0.4995, 0.0538], ["Si", 0.0001, 0.8319, 0.0554], ["Si", 0.9993, 0.3345, 0.0541], ["C", 0.1667, 0.5, 0.0681], ["C", 0.3333, 0.8333, 0.0681], ["C", 0.1667, 1.0, 0.0681], ["C", 0.3333, 0.3333, 0.0681], ["C", 0.5, 0.6667, 0.0681], ["C", 0.5, 0.1667, 0.0681], ["C", 0.6667, 0.5, 0.0681], ["C", 0.8333, 0.8333, 0.0681], ["C", 0.6667, 1.0, 0.0681], ["C", 0.8333, 0.3333, 0.0681], ["C", 0.0, 0.6667, 0.0681], ["C", 0.0, 0.1667, 0.0681], ["Si", 0.1667, 0.5, 0.1091], ["Si", 0.3333, 0.8333, 0.1091], ["Si", 0.1667, 1.0, 0.1091], ["Si", 0.3333, 0.3333, 0.1091], ["Si", 0.5, 0.6667, 0.1091], ["Si", 0.5, 0.1667, 0.1091], ["Si", 0.6667, 0.5, 0.1091], ["Si", 0.8333, 0.8333, 0.1091], ["Si", 0.6667, 1.0, 0.1091], ["Si", 0.8333, 0.3333, 0.1091], ["Si", 0.0, 0.6667, 0.1091], ["Si", 0.0, 0.1667, 0.1091], ["C", 0.1667, 0.6667, 0.1227], ["C", 0.3333, 0.0, 0.1227], ["C", 0.1667, 0.1667, 0.1227], ["C", 0.3333, 0.5, 0.1227], ["C", 0.5, 0.8333, 0.1227], ["C", 0.5, 0.3333, 0.1227], ["C", 0.6667, 0.6667, 0.1227], ["C", 0.8333, 0.0, 0.1227], ["C", 0.6667, 0.1667, 0.1227], ["C", 0.8333, 0.5, 0.1227], ["C", 0.0, 0.8333, 0.1227], ["C", 0.0, 0.3333, 0.1227], ["Si", 0.1667, 0.6667, 0.1636], ["Si", 0.3333, 0.0, 0.1636], ["Si", 0.1667, 0.1667, 0.1636], ["Si", 0.3333, 0.5, 0.1636], ["Si", 0.5, 0.8333, 0.1636], ["Si", 0.5, 0.3333, 0.1636], ["Si", 0.6667, 0.6667, 0.1636], ["Si", 0.8333, 0.0, 0.1636], ["Si", 0.6667, 0.1667, 0.1636], ["Si", 0.8333, 0.5, 0.1636], ["Si", 0.0, 0.8333, 0.1636], ["Si", 0.0, 0.3333, 0.1636], ["C", 1.0, 0.5, 0.1771], ["C", 0.1667, 0.8333, 0.1771], ["C", 0.0, 0.0, 0.1771], ["C", 0.1667, 0.3333, 0.1771], ["C", 0.3333, 0.6667, 0.1771], ["C", 0.3333, 0.1667, 0.1771], ["C", 0.5, 0.5, 0.1771], ["C", 0.6667, 0.8333, 0.1771], ["C", 0.5, 1.0, 0.1771], ["C", 0.6667, 0.3333, 0.1771], ["C", 0.8333, 0.6667, 0.1771], ["C", 0.8333, 0.1667, 0.1771], ["Si", 1.0, 0.5, 0.2182], ["Si", 0.1667, 0.8333, 0.2182], ["Si", 0.0, 0.0, 0.2182], ["Si", 0.1667, 0.3333, 0.2182], ["Si", 0.3333, 0.6667, 0.2182], ["Si", 0.3333, 0.1667, 0.2182], ["Si", 0.5, 0.5, 0.2182], ["Si", 0.6667, 0.8333, 0.2182], ["Si", 0.5, 1.0, 0.2182], ["Si", 0.6667, 0.3333, 0.2182], ["Si", 0.8333, 0.6667, 0.2182], ["Si", 0.8333, 0.1667, 0.2182], ["C", 0.1667, 0.6667, 0.2318], ["C", 0.3333, 0.0, 0.2318], ["C", 0.1667, 0.1667, 0.2318], ["C", 0.3333, 0.5, 0.2318], ["C", 0.5, 0.8333, 0.2318], ["C", 0.5, 0.3333, 0.2318], ["C", 0.6667, 0.6667, 0.2318], ["C", 0.8333, 0.0, 0.2318], ["C", 0.6667, 0.1667, 0.2318], ["C", 0.8333, 0.5, 0.2318], ["C", 0.0, 0.8333, 0.2318], ["C", 0.0, 0.3333, 0.2318], ["H", 0.1667, 0.6667, 0.255], ["H", 0.3333, 0.0, 0.255], ["H", 0.1667, 0.1667, 0.255], ["H", 0.3333, 0.5, 0.255], ["H", 0.5, 0.8333, 0.255], ["H", 0.5, 0.3333, 0.255], ["H", 0.6667, 0.6667, 0.255], ["H", 0.8333, 0.0, 0.255], ["H", 0.6667, 0.1667, 0.255], ["H", 0.8333, 0.5, 0.255], ["H", 0.0, 0.8333, 0.255], ["H", 0.0, 0.3333, 0.255], ["La", 0.9271, 0.0535, 0.9397], ["O", 0.8116, 0.5508, 0.8125], ["O", 0.9046, 0.7763, 0.6798], ["La", 0.499, 0.9321, 0.7839], ["O", 0.6493, 0.1794, 0.7021], ["La", 0.4691, 0.0752, 0.8607], ["La", 0.3695, 0.1927, 0.7922], ["O", 0.8152, 0.5596, 0.9054], ["O", 0.6651, 0.3384, 0.9629], ["O", 0.5442, 0.2843, 0.834], ["O", 0.5863, 0.1539, 0.908], ["O", 0.6329, 0.4685, 0.6819], ["O", 0.6364, 0.3409, 0.6272], ["La", 0.6203, 0.3647, 0.7295], ["O", 0.4424, 0.4806, 0.908], ["N", 0.5774, 0.1949, 0.77], ["La", 0.7527, 0.3022, 0.807], ["N", 0.6378, 0.7668, 0.6948], ["La", 0.6797, 0.6606, 0.928], ["O", 0.1651, 0.8266, 0.6298], ["La", 0.8331, 0.3498, 0.9259], ["O", 0.3129, 0.1729, 0.8813], ["O", 0.178, 0.1033, 0.6958], ["O", 0.5163, 0.5216, 0.6302], ["O", 0.9994, 0.5037, 0.9629], ["Hf", 0.1753, 0.2551, 0.7219], ["O", 0.465, 0.69, 0.7815], ["O", 0.7238, 0.9126, 0.9059], ["O", 0.1276, 0.6299, 0.7818], ["O", 0.3229, 0.7737, 0.7288], ["La", 0.5069, 0.844, 0.659], ["La", 0.2224, 0.4744, 0.7967], ["O", 0.1019, 0.6594, 0.6887], ["O", 0.2032, 0.8609, 0.9023], ["O", 0.8597, 0.3991, 0.859], ["O", 0.0202, 0.9917, 0.6264], ["O", 0.8208, 0.1677, 0.9638], ["O", 0.0643, 0.7917, 0.7406], ["La", 0.4525, 0.2566, 0.932], ["Hf", 0.9345, 0.0534, 0.7943], ["O", 0.852, 0.6773, 0.9633], ["La", 0.8457, 0.8159, 0.7309], ["O", 0.6634, 0.6322, 0.8549], ["La", 0.2297, 0.4721, 0.9308], ["La", 0.411, 0.4081, 0.8597], ["O", 0.2955, 0.1478, 0.9661], ["O", 0.3098, 0.429, 0.6935], ["O", 0.9763, 0.264, 0.8029], ["La", 0.8327, 0.2006, 0.7356], ["O", 0.1811, 0.324, 0.6302], ["La", 0.2008, 0.6817, 0.8672], ["Hf", 0.0953, 0.601, 0.7396], ["N", 0.6823, 0.8288, 0.6341], ["La", 0.3976, 0.3135, 0.6585], ["O", 0.6379, 0.0492, 0.8309], ["La", 0.9313, 0.0343, 0.6622], ["Hf", 0.8237, 0.5697, 0.8578], ["La", 0.4464, 0.6186, 0.7291], ["La", 0.7409, 0.2681, 0.6566], ["Hf", 0.0035, 0.6852, 0.6522], ["O", 0.502, 0.4915, 0.963], ["O", 0.656, 0.5978, 0.747], ["O", 0.3219, 0.9476, 0.8156], ["O", 0.0912, 0.5749, 0.9103], ["O", 0.681, 0.8452, 0.9629], ["O", 0.9625, 0.8656, 0.9181], ["O", 0.8322, 0.6637, 0.6281], ["O", 0.3458, 0.6756, 0.962], ["N", 0.0168, 0.7442, 0.852], ["La", 0.5126, 0.9087, 0.9291], ["O", 0.007, 0.112, 0.7479], ["O", 0.848, 0.1607, 0.6303], ["La", 0.0832, 0.9638, 0.8749], ["O", 0.9955, 0.2466, 0.9094], ["O", 0.5262, 0.0258, 0.6308], ["O", 0.9917, 0.2433, 0.6939], ["O", 0.3549, 0.3011, 0.7442], ["La", 0.6677, 0.8701, 0.8584], ["La", 0.6375, 0.6163, 0.7972], ["N", 0.2129, 0.4641, 0.8505], ["O", 0.1631, 0.45, 0.7408], ["O", 0.4014, 0.4182, 0.8074], ["O", 0.3248, 0.1456, 0.6272], ["O", 0.9093, 0.0214, 0.8405], ["O", 0.1215, 0.0543, 0.8003], ["O", 0.7436, 0.0189, 0.7719], ["O", 0.8823, 0.4457, 0.7385], ["Hf", 0.6909, 0.6657, 0.6614], ["O", 0.3257, 0.6586, 0.6314], ["La", 0.0565, 0.7956, 0.8], ["La", 0.1476, 0.4641, 0.6634], ["La", 0.9825, 0.27, 0.8581], ["O", 0.45, 0.838, 0.8781], ["O", 0.4896, 0.0232, 0.9658], ["O", 0.1592, 0.826, 0.9646], ["Hf", 0.0423, 0.7279, 0.9303], ["La", 0.2302, 0.9106, 0.7066], ["N", 0.9782, 0.4987, 0.6337], ["O", 0.1399, 0.2971, 0.9651], ["O", 0.8546, 0.8341, 0.7844]]}, "definitions": "The barrier for holes is the channel's valence edge less the insulator's, and that for electrons is the insulator's conduction edge less the channel's. By our own rule, the glass's valence edge passes over one filled level for every 20 anions, which in oxides usually puts it 0.2 to 0.7 eV under the highest, and with nitrogen can put it further. Its conduction edge passes over up to as many empty levels that are spread over fewer than ten atoms.", "notes_on_the_results": {"caveats": ["Half or more of this design's stacks partly crystallised, so its mean barriers aren't those of a wholly amorphous insulator."]}, "run_times": ["r²SCAN and HSE06 on the channel's crystal (8 atoms): 8 s on 16 vCPUs (Intel Xeon).", "melt, quench and vibrations of the glass with PET-MAD, 6 runs (91 atoms): 1,690 to 2,629 s each on 4 vCPUs (AMD EPYC).", "r²SCAN relaxation of the glass in the DFT code, 6 runs (91 atoms): 607 to 926 s each on 16 vCPUs (AMD EPYC, Intel Xeon).", "levels of the glass in the DFT code, once with HSE06 and twice with dielectric-dependent PBE0, 6 runs (91 atoms): 350 to 591 s each on 16 vCPUs (AMD EPYC, Intel Xeon).", "melt and quench of the insulator on the channel with PET-MAD, 10 runs (268 atoms): 697 to 2,381 s each on 16 vCPUs (AMD EPYC, Intel Xeon).", "r²SCAN relaxation of the stack in the DFT code, 10 runs (364 atoms): 300 to 1,022 s each on 16 vCPUs (AMD EPYC)."]}